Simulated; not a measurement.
{"material": "amorphous Sc₀.₈Al₀.₂O₁.₂₉N₀.₁₄ on GaN", "family": "amorphous insulators on GaN and silicon carbide", "design": {"channel": "GaN", "host": "Sc", "guest": "Al", "share": 0.2, "nitrogen": 0.1}, "what": "one cell of amorphous Sc₀.₈Al₀.₂O₁.₂₉N₀.₁₄", "formula": "Al9Sc36N7O57", "method": "Quenched from the melt with the learned potential PET-MAD, which also gave the vibrations, and relaxed with its cell in r²SCAN (our DFT code). The gap with vibrations is from one snapshot, so its difference from the gap at rest is noisy. A gap is at Γ. It passes over one filled level for every 20 anions, and up to as many empty ones that are spread over fewer than ten atoms. The optical permittivity is from r²SCAN in VASP.", "check_against_measurements": {"summary": "Barriers for holes were compared with 18 photoemission values from three groups, mostly of simple oxides on GaN. A change of insulator within one group's values was 0.63 eV off, against 1.03 eV for predicting no change, but among the metal oxides alone it was hardly better than predicting no change. Barriers for electrons failed the same check (1.6 eV off, no better than no change), and oxynitrides, the interface's own dipole and the other properties are unchecked.", "properties": {"barrier for holes": {"bar": "missed, with an error in a change of 0.63 eV, where 0.5 was allowed and predicting no change gives 1.03", "least_change_taken_as_resolved": "0.65 eV"}}, "failed": {"barrier for electrons": "an error in a change of 1.63 eV, against a bar of 0.50 and 1.60 for predicting no change"}}, "known_limit": "Against 12 measured cases on GaN and SiC, ten of this method's conduction edges were within about 0.8 eV, as often high as low. MgO's was about 3 eV too low, and that of an oxide of Al and Ti 1.5 eV too high. So a change in the barrier for electrons between insulators was no better than predicting none.", "caveats": ["By our own rule, a cell is partly crystallised if its cations' strongest Bragg peak is over half a perfect crystal's. Glassy ones have 0.15 to 0.4 of it, and some lie between.", "The hybrid's gaps of these glasses can miss those of real films by about 2 eV either way. Silica's is 9.9 eV against a measured 8.9 (Afanas'ev and Stesmans, 2000), and MgO's barriers on GaN are 2.3 eV for holes and 0.1 for electrons, against a measured 1.2 and 2.8 (Supardan and colleagues, 2019)."], "quench_ps": 13.8, "partly_crystallised": false, "gap_ev": {"r2scan": 3.615, "hse06": 4.55, "dielectric_dependent_pbe0": 5.319, "dielectric_dependent_pbe0_with_vibrations": 5.455}, "cations": {"Al": {"anions_around": 4.222, "median_bond_angstrom": 1.802}, "Sc": {"anions_around": 5.583, "median_bond_angstrom": 2.11}}, "largest_force_left_ev_angstrom": 0.06, "structure_from_learned_potential": {"lattice_angstrom": [[11.269, 0.0, 0.0], [0.0, 11.269, 0.0], [0.0, 0.0, 11.269]], "sites_fractional": [["Al", 0.4763, 0.1556, 0.5175], ["Sc", 0.3221, 0.9335, 0.4175], ["Sc", 0.0157, 0.0499, 0.4648], ["O", 0.5669, 0.4739, 0.1444], ["O", 0.0037, 0.3535, 0.4301], ["O", 0.8463, 0.5218, 0.2571], ["O", 0.6993, 0.3183, 0.9511], ["O", 0.3257, 0.3742, 0.0961], ["O", 0.7752, 0.7461, 0.4625], ["Al", 0.2711, 0.1292, 0.6341], ["O", 0.6747, 0.591, 0.8886], ["O", 0.312, 0.0445, 0.2812], ["Sc", 0.8766, 0.6618, 0.5816], ["O", 0.7878, 0.2259, 0.2718], ["Al", 0.7518, 0.4556, 0.8914], ["Sc", 0.2212, 0.0575, 0.9292], ["O", 0.7571, 0.0637, 0.078], ["O", 0.9536, 0.2082, 0.7111], ["Sc", 0.2797, 0.745, 0.0886], ["Sc", 0.8281, 0.3758, 0.3606], ["Sc", 0.027, 0.5583, 0.8269], ["O", 0.5167, 0.8306, 0.1013], ["O", 0.3797, 0.6546, 0.213], ["O", 0.0406, 0.6712, 0.5137], ["O", 0.1988, 0.5819, 0.077], ["O", 0.3412, 0.2604, 0.5752], ["O", 0.7525, 0.0944, 0.7857], ["Sc", 0.8298, 0.2376, 0.8434], ["O", 0.6455, 0.3872, 0.3861], ["Sc", 0.0938, 0.5059, 0.4762], ["O", 0.1979, 0.1454, 0.0841], ["O", 0.8903, 0.5047, 0.95], ["N", 0.3817, 0.0227, 0.5747], ["O", 0.0614, 0.0089, 0.8608], ["Sc", 0.1136, 0.7533, 0.358], ["Sc", 0.3516, 0.2038, 0.2118], ["Sc", 0.9957, 0.5587, 0.1626], ["O", 0.8281, 0.4975, 0.5313], ["O", 0.1318, 0.4043, 0.906], ["O", 0.306, 0.4352, 0.7498], ["O", 0.4169, 0.6732, 0.9592], ["Sc", 0.4835, 0.8589, 0.621], ["O", 0.7347, 0.9002, 0.2612], ["Sc", 0.7782, 0.6929, 0.2854], ["Sc", 0.6879, 0.929, 0.7994], ["O", 0.2967, 0.9063, 0.9639], ["O", 0.0427, 0.3694, 0.1763], ["O", 0.4629, 0.4638, 0.8946], ["N", 0.0718, 0.454, 0.6718], ["Sc", 0.5471, 0.6534, 0.1106], ["Al", 0.3414, 0.3607, 0.4433], ["O", 0.8011, 0.871, 0.9273], ["Sc", 0.7334, 0.1125, 0.5783], ["Sc", 0.2633, 0.5874, 0.6616], ["Al", 0.0111, 0.8132, 0.1343], ["O", 0.7953, 0.2695, 0.5256], ["O", 0.2628, 0.4868, 0.5111], ["Sc", 0.2746, 0.499, 0.22], ["Sc", 0.6136, 0.1484, 0.9921], ["O", 0.9538, 0.7287, 0.2558], ["Sc", 0.6934, 0.9053, 0.4368], ["N", 0.2124, 0.1888, 0.7826], ["O", 0.1243, 0.0745, 0.6031], ["Sc", 0.9121, 0.0174, 0.9782], ["Sc", 0.8483, 0.0555, 0.2491], ["N", 0.1638, 0.8259, 0.1886], ["N", 0.5202, 0.2011, 0.1434], ["O", 0.5983, 0.6381, 0.3078], ["Sc", 0.6115, 0.2134, 0.3019], ["Sc", 0.5211, 0.6111, 0.7968], ["O", 0.1273, 0.9336, 0.3972], ["O", 0.4815, 0.2267, 0.8919], ["Al", 0.0809, 0.2919, 0.3077], ["O", 0.9515, 0.1989, 0.9655], ["O", 0.6509, 0.9379, 0.6211], ["O", 0.4988, 0.8381, 0.4439], ["Sc", 0.4588, 0.8538, 0.9358], ["Al", 0.5658, 0.4855, 0.298], ["Sc", 0.4295, 0.6762, 0.3929], ["Al", 0.0686, 0.1128, 0.7449], ["Sc", 0.8265, 0.6897, 0.9399], ["Sc", 0.0884, 0.2857, 0.03], ["O", 0.1925, 0.6283, 0.8217], ["O", 0.4104, 0.685, 0.6459], ["O", 0.0394, 0.1415, 0.3087], ["Sc", 0.6721, 0.3933, 0.5827], ["Sc", 0.9257, 0.359, 0.6178], ["O", 0.7254, 0.7124, 0.1022], ["O", 0.9833, 0.7009, 0.0282], ["Sc", 0.6846, 0.893, 0.0889], ["O", 0.5521, 0.802, 0.7876], ["N", 0.8426, 0.0197, 0.4565], ["O", 0.8978, 0.6697, 0.7616], ["O", 0.5833, 0.9818, 0.9354], ["Al", 0.1732, 0.3521, 0.7597], ["Sc", 0.459, 0.3327, 0.7525], ["O", 0.2798, 0.757, 0.4269], ["O", 0.5725, 0.237, 0.6209], ["O", 0.2339, 0.325, 0.3252], ["Sc", 0.494, 0.3562, 0.0318], ["O", 0.6042, 0.0896, 0.438], ["O", 0.442, 0.2432, 0.3814], ["Sc", 0.2874, 0.5159, 0.932], ["Sc", 0.1432, 0.0062, 0.2177], ["O", 0.5533, 0.4753, 0.6791], ["O", 0.7922, 0.3901, 0.7477], ["O", 0.1237, 0.5644, 0.304], ["O", 0.4207, 0.4798, 0.359], ["N", 0.9726, 0.9698, 0.1344]]}, "structure_after_r2scan": {"lattice_angstrom": [[11.455, -0.07, 0.009], [-0.07, 11.289, 0.13], [0.009, 0.13, 11.032]], "sites_fractional": [["Al", 0.4772, 0.1563, 0.5197], ["Sc", 0.3163, 0.9327, 0.4232], ["Sc", 0.0131, 0.0453, 0.4674], ["O", 0.565, 0.4771, 0.1464], ["O", 0.0025, 0.3507, 0.4309], ["O", 0.8473, 0.5219, 0.2545], ["O", 0.6999, 0.3179, 0.9536], ["O", 0.3307, 0.3786, 0.0974], ["O", 0.7748, 0.7445, 0.4637], ["Al", 0.2711, 0.1314, 0.6385], ["O", 0.682, 0.5881, 0.8822], ["O", 0.3071, 0.0452, 0.2851], ["Sc", 0.8797, 0.6588, 0.5802], ["O", 0.784, 0.2245, 0.2686], ["Al", 0.7577, 0.4542, 0.8934], ["Sc", 0.2173, 0.0535, 0.93], ["O", 0.7589, 0.0647, 0.0694], ["O", 0.9483, 0.2012, 0.7085], ["Sc", 0.2766, 0.7457, 0.087], ["Sc", 0.8291, 0.3718, 0.356], ["Sc", 0.0318, 0.5596, 0.8292], ["O", 0.519, 0.8332, 0.1041], ["O", 0.3757, 0.658, 0.2184], ["O", 0.043, 0.6669, 0.5162], ["O", 0.2003, 0.5827, 0.0752], ["O", 0.3452, 0.2622, 0.581], ["O", 0.7478, 0.0954, 0.7814], ["Sc", 0.827, 0.2343, 0.8455], ["O", 0.6485, 0.3873, 0.3849], ["Sc", 0.0924, 0.5023, 0.4778], ["O", 0.1972, 0.1443, 0.084], ["O", 0.893, 0.5045, 0.9553], ["N", 0.3805, 0.0238, 0.5819], ["O", 0.0607, 0.0057, 0.8592], ["Sc", 0.1138, 0.7504, 0.3602], ["Sc", 0.3506, 0.2049, 0.2126], ["Sc", 0.9961, 0.557, 0.1607], ["O", 0.8324, 0.4961, 0.528], ["O", 0.1347, 0.4067, 0.9089], ["O", 0.306, 0.4381, 0.7476], ["O", 0.4184, 0.6733, 0.964], ["Sc", 0.4838, 0.8615, 0.6206], ["O", 0.735, 0.9025, 0.2596], ["Sc", 0.7796, 0.6894, 0.2849], ["Sc", 0.6854, 0.9298, 0.7984], ["O", 0.2984, 0.9049, 0.9597], ["O", 0.0427, 0.3679, 0.1763], ["O", 0.4643, 0.4678, 0.8904], ["N", 0.0699, 0.4512, 0.6737], ["Sc", 0.5424, 0.6576, 0.1185], ["Al", 0.3408, 0.3603, 0.4451], ["O", 0.8006, 0.8701, 0.923], ["Sc", 0.7314, 0.1129, 0.5764], ["Sc", 0.2653, 0.5934, 0.655], ["Al", 0.0105, 0.813, 0.1341], ["O", 0.7951, 0.2701, 0.5242], ["O", 0.2601, 0.4856, 0.5084], ["Sc", 0.2745, 0.5012, 0.2227], ["Sc", 0.6096, 0.1491, 0.989], ["O", 0.9537, 0.7276, 0.2583], ["Sc", 0.6932, 0.902, 0.437], ["N", 0.2077, 0.1916, 0.7866], ["O", 0.1266, 0.0805, 0.6009], ["Sc", 0.9124, 0.0141, 0.9744], ["Sc", 0.8455, 0.056, 0.2466], ["N", 0.1619, 0.8281, 0.186], ["N", 0.518, 0.1996, 0.1422], ["O", 0.5961, 0.6391, 0.3127], ["Sc", 0.6101, 0.2162, 0.3014], ["Sc", 0.5287, 0.6104, 0.7934], ["O", 0.1235, 0.9297, 0.401], ["O", 0.4832, 0.2319, 0.8886], ["Al", 0.0818, 0.2905, 0.3107], ["O", 0.9542, 0.196, 0.9622], ["O", 0.6481, 0.9373, 0.619], ["O", 0.4942, 0.842, 0.4412], ["Sc", 0.4586, 0.8537, 0.9361], ["Al", 0.5643, 0.4867, 0.3031], ["Sc", 0.4281, 0.6769, 0.4039], ["Al", 0.0671, 0.1162, 0.7446], ["Sc", 0.8282, 0.689, 0.9385], ["Sc", 0.0876, 0.2823, 0.0298], ["O", 0.1963, 0.6308, 0.8171], ["O", 0.4178, 0.6815, 0.6342], ["O", 0.0386, 0.1406, 0.31], ["Sc", 0.6761, 0.394, 0.5806], ["Sc", 0.9257, 0.3559, 0.6178], ["O", 0.7227, 0.713, 0.1019], ["O", 0.9839, 0.7024, 0.0267], ["Sc", 0.6847, 0.8931, 0.0865], ["O", 0.5511, 0.8004, 0.7883], ["N", 0.8401, 0.0179, 0.4575], ["O", 0.9029, 0.6678, 0.7618], ["O", 0.5819, 0.9823, 0.9328], ["Al", 0.1747, 0.3551, 0.7611], ["Sc", 0.4593, 0.3378, 0.7462], ["O", 0.2772, 0.7546, 0.4345], ["O", 0.5729, 0.2402, 0.6197], ["O", 0.2325, 0.3228, 0.3282], ["Sc", 0.4971, 0.3594, 0.0317], ["O", 0.6023, 0.0914, 0.4387], ["O", 0.4404, 0.2438, 0.381], ["Sc", 0.2916, 0.5168, 0.9315], ["Sc", 0.1407, 0.0069, 0.2203], ["O", 0.5586, 0.4785, 0.673], ["O", 0.7961, 0.3886, 0.749], ["O", 0.1222, 0.5636, 0.3024], ["O", 0.4224, 0.4785, 0.3642], ["N", 0.9711, 0.9688, 0.1356]]}, "run_times": ["r²SCAN and HSE06 on the channel's crystal in our DFT code (4 atoms): 11 s on 16 vCPUs (Intel Xeon).", "melt, quench and vibrations of the glass with PET-MAD, 6 runs (109 atoms): 1,763 to 2,890 s each on 4 vCPUs (AMD EPYC).", "r²SCAN relaxation of the glass in our DFT code, 6 runs (109 atoms): 125 to 266 s each on 16 vCPUs (AMD EPYC, Intel Xeon).", "levels of the glass in our DFT code, once with HSE06 and twice with dielectric-dependent PBE0, 6 runs (109 atoms): 244 to 456 s each on 16 vCPUs (AMD EPYC, Intel Xeon).", "melt and quench of the insulator on the channel with PET-MAD, 10 runs (298 atoms): 784 to 1,813 s each on 16 vCPUs (AMD EPYC, Intel Xeon).", "r²SCAN relaxation of the stack in our DFT code, 10 runs (388 atoms): 378 to 785 s each on 16 vCPUs (AMD EPYC, Intel Xeon)."]}